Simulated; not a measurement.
{"formula": "VTe2", "space_group": "P-6m2", "property": "magnetocrystalline anisotropy and orbital moments", "method": {"name": "r²SCAN with spin–orbit coupling, in the projected form, by second variation, summed by tetrahedra", "program": "dft", "known_error": "On 20 ferromagnetic metals in our tests, given their measured structures and orders, it had the measured easy direction for 16 and the anisotropy constant within a factor of two for 10, but another order can reverse its sign. r²SCAN has no unique form for spins that can tilt. On 60 random magnets with small cells, in the DFT code but with smearing, older PAW data and coarser k-meshes, the spin–orbit part in its multicollinear form, which we trust less, differed from the projected form's by a median of 21%, and had the other sign for 6. In the projected form, second variation came within 10% of self-consistent runs for 56 of the 58 of those that had both."}, "notes": ["The anisotropy is for 0 K, and includes the dipolar energy. We haven't tested the orbital moments against measurements.", "The remaining notes are on the crystal's structure and ground state.", "r²SCAN+rVV10 can give a metal moments that are too large, or that the real one lacks, and can choose the wrong order."], "caution": "The crystal's structure or ground state is in some doubt; see the notes after the results.", "values": {"anisotropy_constant_MJ_per_m3": -2.38, "anisotropy_energy_meV_per_magnetic_atom": -1.2, "easy_plane_at_right_angles_to": "c", "direction_is_clear_of_the_k_point_error": true, "orbital_moments_μB": {"spins along c": {"V1": -0.012, "V2": -0.012, "V3": -0.012, "Te1": 0.009, "Te2": 0.009, "Te3": 0.009, "Te4": 0.009}, "spins along a": {"V1": 0.021, "V2": 0.021, "V3": 0.019, "Te1": 0.016, "Te2": 0.016, "Te3": 0.015, "Te4": 0.016}}}, "structure": {"cell": {"a": 3.624, "c": 27.428}, "sites": [["V", "1a", 0, 0, 0], ["V", "1d", "1/3", "2/3", 0.5], ["V", "2g", 0, 0, 0.2495], ["Te", "2g", 0, 0, 0.4371], ["Te", "2h", "1/3", "2/3", 0.0628], ["Te", "2i", "2/3", "1/3", 0.1869], ["Te", "2i", "2/3", "1/3", 0.3126]], "relaxed_in": "r²SCAN+rVV10", "starting_structure": "a calculated one from the Open Quantum Materials Database"}, "ground_state": {"method": "r²SCAN+rVV10", "program": "dft", "energy_above_hull_meV_per_atom": 138, "magnetic_order": "ferrimagnetic", "kind_of_order_is_decided_in_this_method": false}, "notes_on_the_results": {"notes": ["In the calculated order, spins are parallel out to 6.28 Å, and opposed in all of the V1–V3 pairs at 6.84 Å and in all of the V2–V3 pairs at 7.18 Å. An element's sites are numbered as they come in the structure. The real crystal's pattern can be another.", "Spin–orbit coupling is added to the collinear state by second variation. In r²SCAN the spin moments within atomic spheres are V1 1.27, V2 1.25, V3 −1.26, Te1 −0.12, Te2 −0.12, Te3 0.12, Te4 0.12 μB.", "The spins lie in the plane at right angles to c. Along c they cost 1.16 meV per magnetic atom more, so K = −2.38 MJ/m³, to within about 0.03 from the k-points and how they are summed.", "In meV per magnetic atom, the energy along a less that along c is made of −1.17 from spin–orbit coupling in second variation with smearing, +0.03 from removing the smearing and −0.02 from the dipolar fields between the atoms (without a sample's shape). Half the change in each element's spin–orbit energy is V −0.12, Te −0.87. That splits what two elements cause together equally between them, and would add up to the first part if second order were exact.", "Orbital moments are means over a site's atoms, projected on orthogonalised (Löwdin) atomic orbitals, in second variation, and positive where parallel to the atom's spin.", "The dipolar part is summed over the spin density of the run without spin–orbit coupling. It leaves out each atom's field on itself, taking an atom to be all the points that lie nearest to it.", "In its projected form, r²SCAN sees the spin density only along the direction that is being tested, so a tilt of the spins away from that direction has no exchange field.", "The finest k-mesh has 1,600 points. The directions' energies are summed on it by tetrahedra, which have no smearing but converge more slowly with the k-mesh. The density, the spin and orbital moments and the elements' shares have a Gaussian smearing of 0.1 eV. The PAW data and the cutoff, of 429 eV, are the defaults of the DFT code.", "The remaining notes are on the crystal's structure and ground state.", "The crystal lies 138 meV per atom above another structure of this formula, one built by analogy with a form of MnTe₂, in space group Pa-3.", "Another structure of this formula, one from the Materials Project in space group P-3m1, lies 34 meV per atom below the crystal.", "The magnetic order is undecided, since the lowest states are too close to rank with confidence. Its opposed V moments are equal, as in an antiferromagnet, and it counts as ferrimagnetic only because no symmetry relates their sites.", "The V ions lie on a symmetry axis and, by a rough count from the net moment, may have their d level partly filled, and no run started from a Jahn–Teller distortion that alternates from ion to ion. So r²SCAN+rVV10 could have missed a gap that needs such a distortion, or an order of the orbitals or charges.", "The ground state's bands, in r²SCAN+rVV10, touch or overlap only slightly, and that functional can close a real gap."]}, "run_times": {"this_property": ["r²SCAN single point (12 atoms, 200 k-points, spin-polarised): 2.1 min on 4 vCPUs (Intel Xeon).", "NumPy and SciPy, dipolar sum over the spin density: 23 s on 4 vCPUs (Intel Xeon).", "r²SCAN single point with force-theorem magnetic anisotropy, continued from the converged state, 2 runs (12 atoms, 200 k-points, spin-polarised): 4.9 min and 11 min (1,600-point k-mesh for the non-self-consistent bands) on 4 vCPUs (Intel Xeon).", "Together these used 75 vCPU-minutes."]}}